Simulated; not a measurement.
{"formula": "RbFeCl4", "space_group": "Pnma", "property": "band gap", "method": {"name": "HSE06, without phonons or spin–orbit coupling", "program": "dft", "known_error": "In our tests on 44 magnetic insulators of 3d metals, HSE06 missed the measured gap, mostly an edge of absorption, by 0.7 eV on average, and was usually too wide."}, "notes": ["Excitations within a partly filled d shell can absorb light far below this gap.", "The remaining notes are on the crystal's structure and ground state.", "r²SCAN+U+rVV10 can choose the wrong magnetic order, or give one to a crystal that really has none."], "values": {"band_gap_eV": 3.69, "gap_type": "direct", "valence_top_at": "Γ", "conduction_bottom_at": "Γ", "least_direct_gap_eV": 3.69, "sizes_of_the_largest_moments_within_atomic_spheres_μB": {"Fe": 3.93, "Cl": 0.14}}, "structure": {"cell": {"a": 10.958, "b": 7.025, "c": 9.267}, "sites": [["Rb", "4c", 0.1848, 0.25, 0.1882], ["Fe", "4c", 0.0682, 0.25, 0.6886], ["Cl", "4c", 0.2364, 0.25, 0.5585], ["Cl", "4c", 0.4005, 0.25, 0.9421], ["Cl", "8d", 0.0739, -0.0021, 0.8303]], "relaxed_in": "r²SCAN+U+rVV10 (U = 2.5 eV on Fe)", "starting_structure": "a measured one from the Crystallography Open Database"}, "ground_state": {"method": "r²SCAN+U+rVV10", "program": "dft", "energy_above_hull_meV_per_atom": 0, "band_gap_eV": 2.82, "magnetic_order": "antiferromagnetic"}, "notes_on_the_results": {"notes": ["The remaining notes are on the crystal's structure and ground state.", "An atom of Fe has a shortest bond of 2.20 Å, against 2.04 in the starting structure."]}, "run_times": {"this_property": ["HSE06 single point with band energies (24 atoms, 12 k-points, bands at 9 k-points, spin-polarised): 2.7 min on 32 vCPUs (AMD EPYC)."]}}